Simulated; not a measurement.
{"molecule": "PtMe", "what": "The cross section and rate for the ionisation of methylplatinum by electrons, with its polarisability, in the gas", "formula": "CH3Pt", "ligands": {"Me": "methyl"}, "about": "Each species is calculated as one molecule in vacuum, in its lowest form found. Molecules are chosen to fill series, and some have never been made.", "series": ["The ions of MMe, in the gas", "The ions of PtX, in the gas", "The ions of PtMeₙ, in the gas"], "method": {"structure": "The lowest form found of the neutral, a doublet, from starts that the learned potential OrbMol-v2 proposed. It was relaxed in ωB97X-D3(BJ), in PySCF.", "cross_section": "The binary-encounter-Bethe (BEB) model of Kim and Rudd (Phys. Rev. A 50, 3954), a formula with no fitted constant, on the binding and kinetic energies of Hartree–Fock orbitals from PySCF 2.15.1. Those are in def2-TZVP. The level with the largest share (85%) of the orbital that ωB97X-D3(BJ)'s ion lacks is moved to ωB97M-V's vertical ionisation energy, as is any that lies above that, and the others keep Hartree–Fock's energies, which are often too deep. The rates depend strongly on those levels, so they're rougher than the peak. It's the total over all the ions that a collision gives, but leaves out excitation followed by autoionisation. Orbitals of like energies are listed together. Atoms beyond Ne have that basis uncontracted, and SBKJC core potentials, after Huo and Kim (Chem. Phys. Lett. 319, 576). Ionisation from those cores is left out.", "on_G₀W₀'s_levels": "The same sum, on ωB97X-D3(BJ)'s orbitals in that basis, with their binding energies from PySCF's G₀W₀ (density-fitted, by analytic continuation), and with no level moved. Each estimates a band of the photoelectron spectrum, without spin–orbit coupling, though beyond about 20 eV a real band often breaks up into satellites. Levels that DFT puts deeper than 40 eV only keep DFT's energies, and are marked so. A level's make-up is Löwdin's, in the free atoms' orbitals. Each spin has levels of its own, which only roughly stand for the ion's multiplets.", "dipole_and_polarisability": "ωB97M-V without its VV10 term, in PySCF, with all electrons in x2c-TZVPPall and diffuse functions. The polarisability is the electronic part alone, from the dipole in small static fields."}, "checks_against_measurements": ["On 1 measured peak cross section of a transition metal's compound, BEB on Hartree–Fock's levels is off by 0.30 Å² (2.0%), but that is too few to judge. BEB on G₀W₀'s levels is off by 9.7%.", "The rates, and the cross sections away from the peak, aren't checked.", "On 23 measured first photoelectron bands of transition metals' compounds (mostly closed shells), G₀W₀ is off by a mean of 0.25 eV (2.6%) and at most 0.7 eV, which passes the limit of 5% that was set beforehand. Their deeper levels aren't checked.", "On 16 measured polarisabilities (of hydrides, halides, three metallocenes and OsO4), ωB97M-V is off by a mean of 0.31 Å³ (3.6%), which passes the limit of 6% that was set beforehand, as do its trends. It had no case like this one, so this counts as unchecked."], "doubts": ["Some of these results are doubtful; see the notes after them."], "vertical_ionisation_energy_eV": {"ωB97M-V": 8.82, "PBE0-D3(BJ)": 8.92, "r²SCAN-D4": 8.93, "B2GP-PLYP-D3(BJ)": 8.97, "CCSD(T)": 8.92}, "Hartree–Fock_orbitals_[binding_eV,kinetic_eV,electrons]": [[8.6, 25.4, 1, "moved to the ionisation energy"], [9.9, 62.5, 2], [10.5, 60.8, 2], [10.8, 60.7, 4], [11.8, 36.0, 1], [12.7, 50.1, 1], [14.9, 28.3, 4], [24.6, 34.0, 2], [69.1, 63.6, 5], [70.7, 63.7, 1], [119.2, 48.8, 2], [304.9, 436.0, 2]], "BEB_cross_section_Å²": {"10 eV": 0.134, "12 eV": 0.814, "15 eV": 2.2, "20 eV": 4.57, "30 eV": 7.48, "50 eV": 9.66, "70 eV": 10.0, "100 eV": 9.73, "200 eV": 7.77, "500 eV": 4.62, "1000 eV": 2.81}, "its_peak": {"eV": 72, "Å²": 10.0}, "BEB_rate_coefficient_for_Maxwellian_electrons_m³_per_s": {"kT = 2 eV": {"value": 4e-16, "with_the_methods'_highest_and_lowest_ionisation_energies": [3.9e-16, 4e-16]}, "kT = 3 eV": {"value": 2.9e-15, "with_the_methods'_highest_and_lowest_ionisation_energies": [2.9e-15, 2.9e-15]}, "kT = 5 eV": {"value": 1.7e-14, "with_the_methods'_highest_and_lowest_ionisation_energies": [1.7e-14, 1.7e-14]}, "kT = 10 eV": {"value": 7.9e-14, "with_the_methods'_highest_and_lowest_ionisation_energies": [7.8e-14, 7.9e-14]}}, "on_G₀W₀'s_levels": {"G₀W₀_levels_[binding_eV,kinetic_eV,electrons,make-up]": [[8.5, 60.9, 2, "100% Pt 5d"], [8.7, 30.0, 1, "52% Pt 6s, 29% Pt 5d"], [9.0, 60.3, 2, "91% Pt 5d"], [9.2, 60.3, 4, "95% Pt 5d"], [11.6, 39.7, 1, "53% C 2p, 33% Pt 5d"], [11.9, 45.7, 1, "49% Pt 5d, 42% C 2p"], [14.1, 27.7, 4, "55% C 2p, 33% H 1s"], [22.0, 35.0, 2, "53% C 2s, 40% H 1s"], [61.5, 64.2, 5, "100% Pt 5p", "DFT's"], [62.6, 64.2, 1, "99% Pt 5p", "DFT's"], [107.5, 50.1, 2, "99% Pt 5s", "DFT's"], [279.3, 435.6, 2, "99% C 1s", "DFT's"]], "BEB_cross_section_Å²": {"10 eV": 0.58, "12 eV": 1.7, "15 eV": 3.48, "20 eV": 6.15, "30 eV": 9.36, "50 eV": 11.6, "70 eV": 11.9, "100 eV": 11.4, "200 eV": 8.99, "500 eV": 5.29, "1000 eV": 3.21}, "its_peak": {"eV": 68, "Å²": 11.9}, "BEB_rate_coefficient_for_Maxwellian_electrons_m³_per_s": {"kT = 2 eV": 7.9e-16, "kT = 3 eV": 4.9e-15, "kT = 5 eV": 2.5e-14, "kT = 10 eV": 1e-13}, "agreement": "Its first level, at 8.49 eV, is 3% below ωB97M-V's vertical ionisation energy without its spin–orbit shift. Its peak is 19% above that on Hartree–Fock's levels, and its rate at kT = 3 eV is 67% above theirs."}, "in_ωB97M-V": {"dipole_moment_D": 0.82, "mean_polarisability_Å³": 7.64}, "atoms_in_ωB97X-D3(BJ)_Å": "Pt 0.000 0.000 0.000; C 0.469 0.695 -1.800; H -0.392 1.219 -2.225; H 1.312 1.387 -1.718; H 0.746 -0.139 -2.454", "notes_on_the_results": {"doubts": ["In ωB97M-V, PtMe⁺ at the neutral's structure is a mixture of spins (⟨S²⟩ is 0.35, against 0.00 for a pure singlet), and no energy is corrected for that."]}, "run_times": ["ωB97X-D3(BJ) relaxations of a neutral species, with its vibrations, and its single points in four functionals and with spin–orbit coupling, and its ions at that structure, its Hartree–Fock orbitals and its dipole in small fields, in PySCF (5 atoms): 426 s on 4 vCPUs (AMD EPYC).", "ωB97X-D3(BJ) single points of a neutral and its cation, with the neutral's Hartree–Fock orbitals and G0W0 levels, in PySCF (5 atoms): 28 s on 4 vCPUs (AMD EPYC)."]}